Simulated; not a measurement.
{"formula": "Ba2CuF6", "space_group": "Cmce", "property": "lattice thermal conductivity", "of": {"temperature_K": 600}, "method": {"name": "the phonons' Boltzmann equation with three-phonon, four-phonon and isotope scattering but none by spins, and wave-like tunnelling between branches, on forces from r²SCAN", "program": "The DFT code, phono3py 4.13 and FourPhonon 1.3, with our own scripts for the force constants", "known_error": "In our tests near 300 K, some in PBEsol, crystals that were too anharmonic for this method or had imaginary modes came out at 0.3 to 4 times the measured value."}, "notes": ["The forces are those of the ferromagnetic state that was calculated, at 0 K. Heat that the spins carry is left out, and so is their scattering of phonons. That scattering would lower the lattice's part, above all where the spins are disordered. In our test at 300 K, MnF₂, MnO and MnTe, and NiO and Fe₂O₃ with a U, came out at 0.7 to 1.4 times their measured conductivities, but Cr₂O₃ at 3.4 times.", "An element's sites are numbered in the order in which the structure lists them.", "Wavevectors q are in the reciprocal axes of the conventional cell.", "The remaining notes are on the crystal's structure and ground state.", "r²SCAN can choose the wrong magnetic order, or give one to a crystal that really has none."], "caution": "Some of these results are doubtful; see the notes after them.", "structure": {"cell": {"a": 15.785, "b": 5.831, "c": 5.925}, "sites": [["Ba", "8d", 0.35, 0, 0], ["Cu", "4a", 0, 0, 0], ["F", "8d", 0.1188, 0, 0], ["F", "8e", 0.25, 0.248, 0.25], ["F", "8f", 0, 0.2843, 0.1687]], "relaxed_in": "r²SCAN", "starting_structure": "a measured one from the Crystallography Open Database"}, "values": {"conductivity_W_per_m_K": null}, "ground_state": {"method": "r²SCAN", "program": "dft", "energy_above_hull_meV_per_atom": 0, "magnetic_order": "ferromagnetic", "kind_of_order_is_decided_in_this_method": false}, "notes_on_the_results": {"notes": ["The conductivity isn't settled, since in displacements as large as thermal motion's at 600 K the cubic forces are 32.6% of the harmonic ones, and we trust force constants of the lattice at rest only up to 30%. The fitted force constants give no imaginary phonon.", "Its phonons' widths are on average 19.6% of their frequencies, counting none as over 100%, where we trust this perturbation theory only up to 8%. Without four-phonon scattering, whose calculated rates are unsure once they are so high, the mean width would be 10.6%. The solution itself came to 0.69 W/(m K), as a mean over directions. That and the figures below may be far off, and count as no values. In our tests, crystals that were too anharmonic mostly came out at 0.4 to 0.9 times their measured conductivities, but CuI at 4 times. The force constants were fitted to the forces in 78 randomly displaced supercells, with Born charges found by perturbation theory with PBEsol+U, on the crystal as relaxed in that, with a U of 7 eV on Cu.", "By direction, the solution came to 0.65 W/(m K) along a, 0.75 along b and 0.66 along c.", "The heat capacity is 2.66 MJ/(m³ K). In displacements as large as classical thermal motion's, the cubic forces are 33% of the harmonic ones. The strongest bonds set that figure, which says little of a loosely held atom. Over all the modes, most of which carry little heat, the phonons' widths are on average 19.6% of their frequencies, and would be 10.6% without four-phonon scattering. Four-phonon collisions make 35% of the scattering of those that carry the heat.", "Half of the heat is carried by phonons below 50 cm⁻¹, and nine tenths below 267, in a spectrum that reaches 550 and whose widest gap runs from 370 to 415. Half is carried by free paths of over 1.2 nm, in modes that hold 1.5% of the heat capacity. Half is carried by phonons that are faster than 1.8 km/s, and half by those that live longer than 0.71 ps. These medians follow whichever modes still carry the heat, so more scattering can raise them.", "By frequency, in steps of 50 cm⁻¹ from zero, the shares of the heat are 50, 20, 6, 2, 8, 5 and 5%, with 3% above 350. By branch, counted from the lowest at each wavevector, the first 6 carry 18, 26, 13, 4, 1 and 2%, and the other 48 together 36%.", "These are the 8 modes with the largest shares of the heat on this mesh of 378 wavevectors, each with its number of equivalent wavevectors, its frequency, speed and lifetime, and their joint share: branch 3 at q = (1/3, 0, 0), ×2, 28 cm⁻¹, 3.9 km/s, 6.4 ps, 5.7%; branch 2 at q = (0, 0, 1/7), ×2, 20 cm⁻¹, 2.4 km/s, 12 ps, 4.9%; branch 2 at q = (0, 1/9, 0), ×2, 16 cm⁻¹, 2.5 km/s, 10 ps, 3.3%; branch 2 at q = (1/3, 1/9, 1/7), ×8, 25 cm⁻¹, 1.9 km/s, 2.5 ps, 1.8%; branch 2 at q = (1/3, 1/9, 0), ×4, 20 cm⁻¹, 2.2 km/s, 3.3 ps, 1.6%; branch 1 at q = (1/3, 1/9, 0), ×4, 18 cm⁻¹, 1.8 km/s, 4.5 ps, 1.5%; branch 1 at q = (1/3, 1/9, 1/7), ×8, 24 cm⁻¹, 1.9 km/s, 1.8 ps, 1.3%; branch 3 at q = (2/3, 0, 0), ×2, 54 cm⁻¹, 3.5 km/s, 2.5 ps, 1.3%. The modes nearest Γ also stand for the longer waves that the mesh misses, so their shares, and those of the lowest frequencies, depend on the mesh. The four-phonon rates are sampled at random, so the lifetime and share of a mode that is scattered mostly that way can be far off.", "It would be 26% higher without four-phonon scattering, the same with one isotope of each element, and the same by relaxation times, which treat every collision as resisting the flow. Tunnelling between modes gives 64% of it, or 0.44 W/(m K), which is left out of the shares of the heat above. Our own correction for the longest sound waves, which phono3py's mesh samples poorly, gives 5% of the conductivity. In grains of 100 nm, whose walls scatter every phonon, it is 0.67 W/(m K), or 97% as much. Of the heat in those grains, tunnelling aside, half is carried below 54 cm⁻¹ and nine tenths below 270, and the lowest three branches carry 54%. With the bulk crystal's tunnelling, the conductivity within such a grain is 0.64 W/(m K) along a, 0.73 along b and 0.64 along c. Tunnelling isn't calculated again for the mean values without four-phonon scattering, with one isotope of each element and in grains, but is held at 0.44 W/(m K).", "By the fitted force constants, the lowest optical mode at Γ is 34 cm⁻¹, with 75% of its kinetic energy on F (47% on F1 and 20% on F3) and 25% on Ba; and the lowest mode of the waves that double the cell, at the zone-boundary point q = (1, 0, 0), is 26 cm⁻¹, moving the atoms mostly along c, with 77% of its kinetic energy on Ba and 23% on F. Under 40 cm⁻¹ the fit can be off by tens of cm⁻¹, and can hide a weak instability.", "At 600 K its phonons are strongly damped. Heat then also shifts their frequencies, which is left out, and can change the value by a third or more.", "A separate calculation of its harmonic spectrum, by frozen waves, found no imaginary mode at its own wavevectors.", "The remaining notes are on the crystal's structure and ground state.", "The crystal's relaxation moved far from the starting structure.", "The magnetic order is undecided, since the lowest states are too close to rank with confidence.", "Without a U, the gap in r²SCAN of a compound with moments on an open d shell can be several times too narrow."]}, "run_times": {"this_property": ["Drawing of randomly displaced supercells: 2 s on 4 vCPUs (Intel Xeon).", "r²SCAN single point, 82 runs (spin-polarised): from 16 s (72 atoms, 4 k-points) to 99 s (90 atoms, 2×2×2 k-mesh) on 16 vCPUs (AMD EPYC), summing to 48 min.", "PBEsol+U single point, 5 runs (18 atoms, spin-polarised): from 6 s (24 k-points, light settings) to 18 s (160 k-points) on 4 vCPUs (AMD EPYC), summing to 49 s.", "PBEsol+U search for the lowest filling of the orbitals, 2 runs (18 atoms, 15 k-points, spin-polarised, light settings): 5 to 35 s each on 4 vCPUs (AMD EPYC).", "PBEsol+U relaxation (18 atoms, 36 k-points, spin-polarised, 6 steps): 9 s on 16 vCPUs (AMD EPYC).", "PBEsol+U single point with band energies, 2 runs (18 atoms, 160 k-points, spin-polarised): 12 s (bands at 4 k-points) and 15 s (bands at 63 k-points) on 16 vCPUs (AMD EPYC).", "PBEsol+U DFPT permittivity and Born charges with their ground state (18 atoms, 36 k-points, spin-polarised): 1.9 min on 16 vCPUs (AMD EPYC).", "phono3py and FourPhonon, phonon Boltzmann transport with three-phonon scattering and randomly sampled four-phonon processes, after a fit of force constants to given forces (18 atoms, 378 three-phonon q-points): 3.0 min on 16 vCPUs (AMD EPYC).", "Together these used 14 vCPU-hours."]}}